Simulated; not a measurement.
{"formula": "LaMgIn6", "space_group": "P4/mmm", "property": "plasma frequency and Fermi velocity", "method": {"name": "r²SCAN", "program": "The DFT code and BoltzTraP2 26.3.1", "known_error": "In our tests on 28 metals, its plasma frequencies missed the measured ones by 13% in the median and were mostly too high, most of all in the magnets Fe and FeSn, at 1.7 and 2.6 times the measured."}, "notes": ["BoltzTraP2 interpolated the bands from 1110 irreducible k-points. The sums over the Fermi surface are at 300 K, without spin–orbit coupling. The plasma frequency is Drude's, unscreened. All electrons are taken to have one mean free path λ, which isn't calculated. Correlations that make electrons heavier are left out."], "structure": {"cell": {"a": 6.773, "c": 4.511}, "sites": [["La", "1a", 0, 0, 0], ["Mg", "1c", 0.5, 0.5, 0], ["In", "2f", 0, 0.5, 0], ["In", "4k", 0.2641, 0.2641, 0.5]], "relaxed_in": "r²SCAN", "starting_structure": "a calculated one from the Alexandria database"}, "values": {"plasma_frequency_eV": 5.81, "rms_fermi_velocity_1e5_m_per_s": 7.67, "resistivity_times_mean_free_path_1e-16_ohm_m2": 11.8, "lowest_plasma_frequency_eV": 5.81, "highest_plasma_frequency_eV": 5.82, "resistivity_times_mean_free_path_along_best_axis_1e-16_ohm_m2": 11.8, "resistivity_times_mean_free_path_along_worst_axis_1e-16_ohm_m2": 11.9}, "ground_state": {"method": "r²SCAN", "program": "dft", "energy_above_hull_meV_per_atom": 60, "magnetic_order": "none"}, "notes_on_the_results": {"notes": ["The plasma frequency is 5.82 eV in the ab plane and 5.81 along c, with a root mean square of 5.81. On their own k-mesh, these sums have 0.57 states per eV and atom at the Fermi level.", "The resistivity times λ is 11.8 × 10⁻¹⁶ Ω m² in the ab plane and 11.9 along c, with a harmonic mean of 11.8.", "The remaining notes are on the crystal's structure and ground state.", "The crystal's relaxation began in space group Cmmm with 8 atoms in the primitive cell, and ended within 0.03 Å of the higher symmetry of space group P4/mmm."]}, "run_times": {"this_property": ["r²SCAN single point with band energies (8 atoms, 192 k-points, bands at 72 k-points): 20 s on 4 vCPUs (AMD EPYC).", "r²SCAN single point with band energies, 6 runs (8 atoms, 192 k-points): from 9 s (bands at 173 k-points) to 27 s (bands at 1,110 k-points) on 16 vCPUs (AMD EPYC), summing to 92 s.", "BoltzTraP2, band interpolation and Boltzmann transport, 4 runs (8 atoms, 6 bands): from 6 s (72 irreducible k-points) to 10 s (1,110 irreducible k-points) on 4 vCPUs (AMD EPYC), summing to 29 s.", "Together these used 28 vCPU-minutes."]}}